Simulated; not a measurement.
{"formula": "K3Ce3PaSe8", "space_group": "R-3m", "property": "refractive index and optical absorption", "method": {"name": "r²SCAN+rVV10 by independent particles, moved to HSE06's gap, without excitons, local fields, phonons or spin–orbit coupling", "program": "dft", "known_error": "We have no test on magnets, and in our tests on 54 other crystals with direct gaps over 1.2 eV, it missed the refractive index measured below the gap by 3% on average."}, "notes": ["Spin–orbit coupling, which is left out, splits a partly filled f shell, and may change the gap and this spectrum markedly.", "The onsets share the error of HSE06's gap. We have no test on such magnets, and in our tests on four magnetic dioxides of actinides HSE06 missed the measured gap by 0.3 eV on average.", "The remaining notes are on the crystal's structure and ground state.", "Few compounds of Pa have been made, so a missing competing phase is likelier than usual.", "r²SCAN leaves the 4f electron of trivalent Ce at the Fermi level, which can make an insulator a metal. A partly filled 4f shell has several states in r²SCAN, and a calculation can end in one that is up to 0.1 eV per atom above the lowest.", "A partly filled 5f shell has several states in r²SCAN, and a calculation can end in one that is up to 0.1 eV per atom above the lowest, with another gap and another ranking of the magnetic orders.", "r²SCAN puts the filled 5f levels of protactinium too high and the empty ones too low, so the real gap may be much wider than r²SCAN's.", "With spin–orbit coupling a gap in r²SCAN+rVV10 is usually too narrow, so it needn't be nearer the real one than the gap without.", "r²SCAN+rVV10 can choose the wrong magnetic order, or give one to a crystal that really has none."], "caution": "The crystal's structure or ground state is in some doubt; see the notes after the results.", "structure": {"cell": {"a": 8.661, "c": 22.787}, "sites": [["K", "9d", 0.5, 0, 0.5], ["Ce", "9e", 0.5, 0, 0], ["Pa", "3a", 0, 0, 0], ["Se", "6c", 0, 0, 0.2623], ["Se", "18h", 0.161, 0.839, 0.0689]], "relaxed_in": "r²SCAN+rVV10", "starting_structure": "a calculated one from the Alexandria database"}, "values": {"refractive_index_at_long_wavelengths": 2.18, "electronic_permittivity": 4.74, "refractive_index_at_589_nm": 2.27, "refractive_index_at_589_nm_by_polarisation": {"across c": 2.35, "along c": 2.12}, "birefringence_at_long_wavelengths": 0.178, "birefringence_at_589_nm": 0.234, "abbe_number": null, "onset_of_direct_absorption_at_1_per_μm_eV": 1.97, "onset_above_band_gap_eV": 0.0, "onset_of_direct_absorption_at_10_per_μm_eV": 4.23, "direct_absorption_at_589_nm_per_μm": 0.84, "efficiency_of_an_ideal_solar_cell_0.5_μm_thick_by_direct_absorption_percent": 18.2}, "ground_state": {"method": "r²SCAN+rVV10", "program": "dft", "energy_above_hull_meV_per_atom": 23, "magnetic_order": "ferromagnetic", "kind_of_order_is_decided_in_this_method": false}, "notes_on_the_results": {"notes": ["Every transition is moved up by 1.27 eV, which makes the least direct gap 1.97 eV, as in HSE06. That is also its band gap.", "The transition across r²SCAN+rVV10's least direct gap, at Γ, is weak: its Kane energy 2|p|²/m is 0.01 eV, as a mean over polarisations (0.00 across c and 0.04 along c). The first transition at that point whose mean Kane energy is 1 eV or more lies 2.19 eV higher.", "Up to 9 eV, the mean ε₂, smoothed by 0.1 eV, has peaks of 0.58 at 2.2 eV, 7.6 at 4.9 eV and 7.4 at 7.8 eV.", "Light of 589 nm lies above the direct gap, so the index there is the real part of a complex one, which we haven't tested and which can change fast with the wavelength. The mean index doesn't rise from 656 nm to 486, where it is 2.33 and 2.28, so it has no Abbe number.", "Sunlight (AM1.5G) offers 15.2 mA/cm² above the band gap of 1.97 eV, of which a film 500 nm thick on a mirror, with no reflection at its front, absorbs 11.8. With only the radiative loss of a perfect absorber with that gap, a film's efficiency would be 18.2%. That is as uncertain as the absorption near the edge.", "The shift exceeds the gap that it corrects, so the strength of the absorption near the edge is uncertain. Where that absorption is strong, the index is uncertain too, even at long wavelengths. In a magnet one shift for all transitions is crude, and those within an ion's own shell, which colour many such crystals, are missing. With Pa, spin–orbit coupling could lower the edge by anything from almost nothing to about 1.2 eV, and no value from this spectrum is corrected for that. If p, d or f levels of Pa form a band edge, spin–orbit coupling mixes them, which can brighten a weak or forbidden transition, though not one that parity forbids. r²SCAN+rVV10 misplaces the f levels of Ce and Pa, so the transitions from or to them are unreliable.", "The remaining notes are on the crystal's structure and ground state.", "The ground state's moments on protactinium are the spins alone, without the orbital moments that spin–orbit coupling brings. The real moments on protactinium, and their order, may be quite different, or they may vanish.", "The magnetic order is undecided, since the lowest states are too close to rank with confidence."]}, "run_times": {"this_property": ["HSE06 single point with band energies, 2 runs (15 atoms, 16 k-points, bands at 2 k-points, spin-polarised): 3.2 to 4.7 min each on 16 vCPUs (Intel Xeon).", "PBEsol+U single point, 6 runs (15 atoms, 9 k-points, spin-polarised): 27 s to 5.9 min each on 4 vCPUs (Intel Xeon), summing to 24 min.", "PBEsol+U search for the lowest filling of the orbitals (15 atoms, 9 k-points, spin-polarised, light settings): 2.1 min on 4 vCPUs (Intel Xeon).", "r²SCAN+rVV10 single point with independent-particle optics, 2 runs (15 atoms, 98 k-points, spin-polarised): 2.0 min (1 k-point for the optics, 73 empty bands) and 14 min (133 empty bands, k·p interpolation between the k-points) on 16 vCPUs (Intel Xeon).", "Together these used 8.2 vCPU-hours."]}}